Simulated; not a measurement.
{"formula": "C30H40CoN6", "space_group": "P-1", "property": "magnetic ground state among collinear orders", "method": {"name": "r²SCAN+rVV10", "program": "dft", "known_error": "On insulators without a U in our tests, it told rightly whether a magnet has a net moment or is an antiferromagnet in 124 of 135, missed measured ordered moments by 0.4 μB on average, and gave an order to 9 of 22 that really have none. Its competing phases and elements may have used any of our builds. Put on one zero, their energies agreed within 0.13 meV per atom in nine of ten, but about one magnetic run in fifty ended in another state."}, "notes": ["The moments are spins alone, and a site's is that within a sphere whose radius is about 0.4 of its atom's shortest bond.", "Without a U, the gap in r²SCAN+rVV10 of a compound with moments on an open d shell can be several times too narrow."], "caution": "Some of these results are doubtful; see the notes after them.", "values": {"magnetic_order": "ferromagnetic", "kind_of_order_is_decided_in_this_method": false, "net_moment_μB_per_formula_unit": 1.0, "magnetisation_T": 0.017, "site_moments_μB": {"Co": 0.88}}, "structure": {"cell": {"a": 8.317, "b": 8.553, "c": 10.624, "alpha": 112.76, "beta": 97.89, "gamma": 98.02}, "sites": [["N", "2i", 0.0677, 0.8794, 0.8373], ["N", "2i", 0.1235, 0.8933, 0.0871], ["N", "2i", 0.3835, 0.7062, 0.922], ["H", "2i", 0.0182, 0.356, 0.4742], ["H", "2i", 0.0483, 0.3421, 0.7618], ["H", "2i", 0.0022, 0.4813, 0.1071], ["H", "2i", 0.0055, 0.483, 0.273], ["H", "2i", 0.0964, 0.0246, 0.4223], ["H", "2i", 0.134, 0.8085, 0.5262], ["H", "2i", 0.1437, 0.797, 0.8404], ["H", "2i", 0.1836, 0.6941, 0.6289], ["H", "2i", 0.1957, 0.8167, 0.0326], ["H", "2i", 0.2272, 0.2438, 0.0238], ["H", "2i", 0.2765, 0.4454, 0.661], ["H", "2i", 0.2858, 0.2258, 0.8654], ["H", "2i", 0.305, 0.4351, 1.0016], ["H", "2i", 0.2902, 0.4515, 0.3116], ["H", "2i", 0.3124, 0.3454, 0.4909], ["H", "2i", 0.3195, 0.1258, 0.6256], ["H", "2i", 0.3966, 0.12, 0.2622], ["H", "2i", 0.4283, 0.5556, 0.6062], ["H", "2i", 0.4332, 0.8407, 0.6019], ["H", "2i", 0.4191, 0.947, 0.7778], ["Co", "1a", 0, 0, 0], ["C", "2i", 0.0303, 0.8776, 0.7113], ["C", "2i", 0.0334, 0.5657, 0.219], ["C", "2i", 0.069, 0.0156, 0.3168], ["C", "2i", 0.087, 0.7496, 0.5923], ["C", "2i", 0.1451, 0.9086, 0.2178], ["C", "2i", 0.2133, 0.6556, 0.2649], ["C", "2i", 0.2661, 0.8167, 0.2617], ["C", "2i", 0.316, 0.3016, 0.9783], ["C", "2i", 0.3315, 0.5763, 0.3088], ["C", "2i", 0.373, 0.4287, 0.5996], ["C", "2i", 0.4356, 0.8951, 0.2992], ["C", "2i", 0.4506, 0.1881, 0.6574], ["C", "2i", 0.4829, 0.2975, 0.034], ["C", "2i", 0.4972, 0.0661, 0.295], ["C", "2i", 0.4999, 0.3471, 0.6513]], "relaxed_in": "r²SCAN+rVV10", "starting_structure": "a measured one from the Crystallography Open Database"}, "ground_state": {"method": "r²SCAN+rVV10", "program": "dft", "energy_above_hull_meV_per_atom": 121}, "notes_on_the_results": {"notes": ["Its volume ends 7% smaller than in the measured structure from which it began. The calculation leaves out thermal and zero-point expansion.", "The magnetic order is undecided, since the lowest states are too close to rank with confidence. One of them has opposed spins and no net moment, and the values are for another. The spins lie 8.3 Å or more apart and hardly couple, so they would be paramagnetic at all but the lowest temperatures.", "This is the lowest state found from nine collinear starts. With the full k-points, and relaxed only where that promised a gain, the best other state, in which the share of Co–Co pairs that are opposed is none at 8.32 Å, all at 8.55 Å and none at 10.62 Å, lies within 0.1 meV per Co of it.", "Holding a net 3 μB per Co in place of 1 costs 1.8 eV with no atom moved, so that wasn't relaxed. Holding a net 5 μB per Co in place of 1 costs 4.4 eV with no atom moved, so that wasn't relaxed."]}}